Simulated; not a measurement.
{"formula": "BaAg2SiSe3S", "space_group": "P1", "property": "spin–orbit splittings at the band edges", "method": {"name": "r²SCAN with spin–orbit coupling", "program": "dft", "known_error": "In our tests on 11 semiconductors with no atom heavier than tellurium, r²SCAN's split-off energies were typically 5% under the measured ones (in Carrier and Wei, arXiv:cond-mat/0403409), while its gaps are usually too narrow, and its spin splittings have had only one test against measurement (Sakano et al., arXiv:1205.3005)."}, "notes": ["The bands, and so the gap, were made self-consistent with spin–orbit coupling, with no atom moved.", "Coordinates of k are in the reciprocal axes of the conventional cell.", "The remaining notes are on the crystal's structure and ground state.", "r²SCAN+rVV10 puts Cu's and Ag's filled d levels too high, so such a compound's gap is typically 0.6 to 1.1 eV too narrow, and can close."], "structure": {"cell": {"a": 6.339, "b": 6.43, "c": 6.42, "alpha": 112.78, "beta": 114.26, "gamma": 101.07}, "sites": [["Ag", "1a", 0, 0, 0], ["Ag", "1a", 0.3669, 0.3692, 0.9712], ["Ba", "1a", 0.1791, 0.6934, 0.476], ["Si", "1a", 0.6983, 0.1868, 0.4789], ["Se", "1a", 0.3526, 0.8413, 0.1019], ["Se", "1a", 0.6511, 0.5294, 0.4799], ["Se", "1a", 0.7193, 0.2191, 0.8541], ["S", "1a", 0.0312, 0.1668, 0.4844]], "relaxed_in": "r²SCAN+rVV10", "starting_structure": "a calculated one from the Open Quantum Materials Database"}, "values": {"r²SCAN_gap_without_the_coupling_eV": 0.91, "r²SCAN_gap_with_the_coupling_eV": 0.9, "valence_top_at": "zone-boundary point k = (0.5, 0.5, −0.5)", "conduction_bottom_at": "Γ", "valence_spin_splitting_meV": 0, "valence_spin_splitting_coefficient_α_eV_Å": "under 0.05", "conduction_spin_splitting_meV": 0, "conduction_spin_splitting_coefficient_α_eV_Å": 0.07}, "ground_state": {"method": "r²SCAN+rVV10", "program": "dft", "energy_above_hull_meV_per_atom": 8, "magnetic_order": "none"}, "notes_on_the_results": {"notes": ["Without the coupling, neither edge is a threefold level that lies clear of the other bands, so no split-off energy is given.", "Spins at the valence edge: the band's two branches lie within 1 meV of each other. Near the zone-boundary point k = (0.5, 0.5, −0.5) they have no splitting that is linear in k, or one with a coefficient under 0.05 eV Å. The fit gives about 0.041, which is too small to be resolved here.", "Spins at the conduction edge: the band's two branches lie within 1 meV of each other. Near Γ they part by 2αk, with a linear coefficient α of 0.07 eV Å roughly along [3 −2 2], under 0.05 along [3 1 −3], and next to nothing at right angles to both. The spins mix Rashba's pattern with Dresselhaus's. Their component along any one axis makes up at most 86% of their squared length, with each direction of k weighted by its splitting squared. Rashba's pattern makes up 43% of the spins' squared length, with the same weights."]}, "run_times": {"this_property": ["r²SCAN single point (8 atoms, 4×4×4 k-mesh): 16 s on 4 vCPUs (AMD EPYC).", "r²SCAN single point (8 atoms, 6×6×6 k-mesh): 13 s on 16 vCPUs (AMD EPYC).", "r²SCAN single point with band energies (8 atoms, 5×5×5 k-mesh, bands at 373 k-points): 21 s on 16 vCPUs (AMD EPYC).", "r²SCAN single point with band energies (8 atoms, 5×5×5 k-mesh, bands at 30 k-points): 35 s on 4 vCPUs (AMD EPYC).", "r²SCAN+SOC single point with band energies (8 atoms, 96 k-points, with a search for the band edges over many further k-points): 50 s on 16 vCPUs (AMD EPYC).", "Together these used 26 vCPU-minutes."]}}